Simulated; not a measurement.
{"formula": "CaPd5As2", "space_group": "Immm", "property": "electric field gradients and quadrupole couplings", "method": {"name": "r²SCAN", "program": "dft", "known_error": "In our tests on 74 crystals, 83 quadrupole couplings of various elements lay typically 10% from the measured ones, and within 25% four times in five, though small ones can be far off."}, "notes": ["The gradients are for atoms at rest. Vzz is the tensor's principal value of largest size. A coupling is the size of eQVzz/h, for the isotope's tabulated quadrupole moment Q (Stone, IAEA, INDC(NDS)-0833, 2021). A site's number counts its element's sites in the structure's order."], "caution": "Some of these results are doubtful; see the notes after them.", "structure": {"cell": {"a": 4.053, "b": 7.219, "c": 9.563}, "sites": [["Ca", "2a", 0, 0, 0], ["Pd", "2d", 0.5, 0, 0.5], ["Pd", "8l", 0, 0.1929, 0.3501], ["As", "4j", 0.5, 0, 0.2472]], "relaxed_in": "r²SCAN", "starting_structure": "a calculated one from the Alexandria database"}, "values": {"sites": {"Ca": {"Vzz_1e21_V_per_m2": 0.94, "asymmetry": 0.69, "isotope": "43Ca", "quadrupole_coupling_size_MHz": 0.931, "highest_NQR_line_MHz": 0.189}, "Pd1": {"Vzz_1e21_V_per_m2": null}, "Pd2": {"Vzz_1e21_V_per_m2": null}, "As": {"Vzz_1e21_V_per_m2": 8.83, "asymmetry": 0.61, "Vzz_axis": "along a", "isotope": "75As", "quadrupole_coupling_size_MHz": 66.4, "highest_NQR_line_MHz": 35.2}}}, "ground_state": {"method": "r²SCAN", "program": "dft", "energy_above_hull_meV_per_atom": 33, "magnetic_order": "none"}, "notes_on_the_results": {"notes": ["In 10²¹ V/m², Vzz comes out as −3.42 (asymmetry 0.15) at Pd1 and −2.71 (asymmetry 0.67) at Pd2. That isn't given as a value, since it's what is left of large parts that cancel, on which our codes have disagreed.", "By Löwdin's projections, As's p orbital along the axis of Vzz holds 1.17 electrons, and the two across it 1.24 each on average. These counts move charge from anions to cations, so they compare only between sites with like neighbours, and to about 0.03 electron. In our tests an imbalance of under 0.2 electron followed the gradient poorly.", "At Ca, a coarser mesh of k-points may change the gradient by up to a quarter, or by 0.04 × 10²¹ V/m² where it is small."]}, "run_times": {"this_property": ["r²SCAN single point with electric field gradients, 2 runs (8 atoms): 12 s (1,536 k-points) and 24 s (2,880 k-points) on 16 vCPUs (AMD EPYC).", "r²SCAN single point (8 atoms, 720 k-points): 35 s on 4 vCPUs (AMD EPYC).", "Together these used 12 vCPU-minutes."]}}